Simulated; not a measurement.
{"series": "Core levels after a step on amorphous SiO₂ with 4.1 OH per nm²: WF₆ loses one F after another, the first as it arrives from the gas", "what_changes": "the number of ligands already lost", "about": "These values are gathered from the members' own records, and the series may have further members that aren't given here. A pair of members is compared in the methods that have both. The methods disagree on it if two put it in opposite orders, each by more than any stated margin, and it's otherwise too close to tell if one is within that margin. Signs are counted likewise. A percentage is null where the mean size is within the margin. Agreement between methods doesn't show that they're right.", "quantities": [{"quantity": "W 4f7/2 binding energy from the clean face's vacuum level, in eV", "methods_and_checks": ["Plane-wave PAW DFT in VASP 6.6.1, as the difference of total energies with and without a core hole, corrected on a surface for the hole's periodic images. Each functional takes the same structure, which r²SCAN+rVV10 in our DFT code relaxed, mostly from a learned potential's proposal. Each element's binding energies are tied to one measured line, so the functionals' agreement on their size shows little, and it's their changes between members that test them. The runs have a frozen core, and on our test molecules r²SCAN's 2p shifts of Al, Si, P and S were on average 6 to 7% larger than all-electron PySCF's, by up to 0.6 eV, and some metals' were off by as large a share or more. A small shift whose initial- and final-state parts nearly cancel can be off by a larger one. A member with unlike atoms of an element gives the sort that its note names. Unless the quantity names an element, that atom can be of another element from one member to the next, as the one that binds comes first. Outside metals each face has its own zero, its vacuum level, so a change of binding energy between faces includes that of their potentials, and spectra wouldn't show it as it stands. Members can differ in their site and coverage, and their own records have the known errors."], "members": [{"member": "1", "note": "4f7/2 of W in F4W, bonded to 4 F, and to 2 O of the surface; its own record has a doubt; its sort is unchecked against measurements. Its energy was slow to settle, probably as electrons drifted into a level that the hole pulls down, so every functional's value may include some or all of that transfer.", "r²SCAN": 43.52, "HSE06": 44.13, "PBEsol": 42.87}, {"member": "2", "note": "4f7/2 of W in F3W, bonded to 3 F, and to 3 O of the surface; its own record has a doubt; its sort is unchecked against measurements. Its energy was slow to settle, probably as electrons drifted into a level that the hole pulls down, so every functional's value may include some or all of that transfer.", "r²SCAN": 43.17, "HSE06": 43.73, "PBEsol": 42.51}], "agreement": {"margin": 0.1, "all methods": {"on_each_member's_sign": {"agree": 2, "disagree": 0}, "on_each_pair's_order": {"agree": 1, "disagree": 0}}, "HSE06 against r²SCAN": {"on_each_member's_sign": {"agree": 2, "disagree": 0}, "on_each_pair's_order": {"agree": 1, "disagree": 0}, "mean_difference": 0.585, "mean_absolute_difference_as_percent_of_the_mean_size": 1.3, "mean_absolute_difference_in_changes_between_members_as_percent_of_their_mean_size": 14.3}, "PBEsol against r²SCAN": {"on_each_member's_sign": {"agree": 2, "disagree": 0}, "on_each_pair's_order": {"agree": 1, "disagree": 0}, "mean_difference": -0.655, "mean_absolute_difference_as_percent_of_the_mean_size": 1.5, "mean_absolute_difference_in_changes_between_members_as_percent_of_their_mean_size": 2.9}}}, {"quantity": "F 1s binding energy from the clean face's vacuum level, in eV", "methods_and_checks": ["Plane-wave PAW DFT in VASP 6.6.1, as the difference of total energies with and without a core hole, corrected on a surface for the hole's periodic images. Each functional takes the same structure, which r²SCAN+rVV10 in our DFT code relaxed, mostly from a learned potential's proposal. Each element's binding energies are tied to one measured line, so the functionals' agreement on their size shows little, and it's their changes between members that test them. The runs have a frozen core, and on our test molecules r²SCAN's 2p shifts of Al, Si, P and S were on average 6 to 7% larger than all-electron PySCF's, by up to 0.6 eV, and some metals' were off by as large a share or more. A small shift whose initial- and final-state parts nearly cancel can be off by a larger one. A member with unlike atoms of an element gives the sort that its note names. Unless the quantity names an element, that atom can be of another element from one member to the next, as the one that binds comes first. Outside metals each face has its own zero, its vacuum level, so a change of binding energy between faces includes that of their potentials, and spectra wouldn't show it as it stands. Members can differ in their site and coverage, and their own records have the known errors."], "members": [{"member": "1", "note": "1s of F in F4W, bonded to W; its sort is unchecked against measurements", "r²SCAN": 691.51, "HSE06": 691.54, "PBEsol": 691.39}, {"member": "2", "note": "1s of F in F3W, bonded to W; its sort is unchecked against measurements", "r²SCAN": 691.6, "HSE06": 691.64, "PBEsol": 691.52}], "agreement": {"margin": 0.1, "all methods": {"on_each_member's_sign": {"agree": 2, "disagree": 0}, "on_each_pair's_order": {"agree": 0, "disagree": 0, "too_close_to_tell": 1}}, "HSE06 against r²SCAN": {"on_each_member's_sign": {"agree": 2, "disagree": 0}, "on_each_pair's_order": {"agree": 0, "disagree": 0, "too_close_to_tell": 1}, "mean_difference": 0.035, "mean_absolute_difference_as_percent_of_the_mean_size": 0.0, "mean_absolute_difference_in_changes_between_members_as_percent_of_their_mean_size": null}, "PBEsol against r²SCAN": {"on_each_member's_sign": {"agree": 2, "disagree": 0}, "on_each_pair's_order": {"agree": 0, "disagree": 0, "too_close_to_tell": 1}, "mean_difference": -0.1, "mean_absolute_difference_as_percent_of_the_mean_size": 0.0, "mean_absolute_difference_in_changes_between_members_as_percent_of_their_mean_size": null}}}, {"quantity": "shift from the substrate's own line, of a surface atom that the species has changed, in eV", "methods_and_checks": ["Plane-wave PAW DFT in VASP 6.6.1, as the difference of total energies with and without a core hole, corrected on a surface for the hole's periodic images. Each functional takes the same structure, which r²SCAN+rVV10 in our DFT code relaxed, mostly from a learned potential's proposal. Each element's binding energies are tied to one measured line, so the functionals' agreement on their size shows little, and it's their changes between members that test them. The runs have a frozen core, and on our test molecules r²SCAN's 2p shifts of Al, Si, P and S were on average 6 to 7% larger than all-electron PySCF's, by up to 0.6 eV, and some metals' were off by as large a share or more. A small shift whose initial- and final-state parts nearly cancel can be off by a larger one. A member with unlike atoms of an element gives the sort that its note names. Unless the quantity names an element, that atom can be of another element from one member to the next, as the one that binds comes first. Outside metals each face has its own zero, its vacuum level, so a change of binding energy between faces includes that of their potentials, and spectra wouldn't show it as it stands. Members can differ in their site and coverage, and their own records have the known errors."], "members": [{"member": "1", "note": "1s of surface O bonded to Si, and to W of the species; its sort is unchecked against measurements", "r²SCAN": -0.06, "HSE06": 0.05, "PBEsol": -0.06}, {"member": "2", "note": "1s of surface O bonded to Si, and to W of the species; its sort is unchecked against measurements", "r²SCAN": -0.43, "HSE06": -0.32, "PBEsol": -0.41}], "agreement": {"margin": 0.1, "all methods": {"on_each_member's_sign": {"agree": 1, "disagree": 0, "too_close_to_tell": 1}, "on_each_pair's_order": {"agree": 1, "disagree": 0}}, "HSE06 against r²SCAN": {"on_each_member's_sign": {"agree": 1, "disagree": 0, "too_close_to_tell": 1}, "on_each_pair's_order": {"agree": 1, "disagree": 0}, "mean_difference": 0.11, "mean_absolute_difference_as_percent_of_the_mean_size": 44.9, "mean_absolute_difference_in_changes_between_members_as_percent_of_their_mean_size": 0.0}, "PBEsol against r²SCAN": {"on_each_member's_sign": {"agree": 1, "disagree": 0, "too_close_to_tell": 1}, "on_each_pair's_order": {"agree": 1, "disagree": 0}, "mean_difference": 0.01, "mean_absolute_difference_as_percent_of_the_mean_size": 4.1, "mean_absolute_difference_in_changes_between_members_as_percent_of_their_mean_size": 5.4}}}]}